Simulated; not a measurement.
{"material": "rutile TiO₂ with 1 Zn for Ti and 2 interstitial H in 8 formula units, in the lowest arrangement found, stress-free", "wanted": "its permittivity, soft modes and gap, as a capacitor's dielectric", "series": ["rutile TiO₂ with 1 M for Ti and 2 interstitial H in 8 formula units, in the lowest arrangement found, stress-free: M changes", "rutile TiO₂ with 1 Zn for Ti in 8 formula units, made neutral, in the lowest arrangement found, stress-free: what makes it neutral changes", "rutile TiO₂ with n times 1 Zn for Ti and 2 interstitial H, in the lowest arrangement found, stress-free: the share changes"], "method": "Plane-wave PAW DFT in VASP 6.6.1 (a patched build, r10 and r13), at 0 K and without spin, in a neutral periodic cell, Ti₇ZnH₂O₁₆. It has a cutoff of 600 eV, mostly the GW potentials, a correction for Pulay stress, and 16 k-points, moved a quarter of a step off Γ. The learned potential PET-MAD relaxed all 79 distinct arrangements of the added and missing atoms. It then searched for distortions from 222 shaken starts, and PBEsol relaxed its lowest 6 minima and went on from the lowest. The arrangements had two searches, of which the second and longer favoured symmetric ones, and replaced the first only if PBEsol put it 3 meV per formula unit lower. Each functional relaxed the atoms and the lattice itself, and went on downhill wherever a vibration at Γ was unstable, alone or with a strain, whose stiffness was taken from the learned potential. So only distortions with this cell's period were tried. Force constants are by central differences: along all 75 directions in PBEsol, and along the soft and polar ones (13 in r²SCAN+rVV10 and 14 in the LDA) in the others, with PBEsol's between the rest. Optical permittivities and Born charges are by perturbation theory, which VASP doesn't have for meta-GGAs. So each permittivity that is labelled r²SCAN+rVV10 has that functional's structure and forces, but PBEsol's optical part and Born charges on that structure. For fields of 1 MV/cm, the atoms are relaxed at fixed strain under the field's forces on their zero-field Born charges, with the symmetry that the field leaves. Gaps are on a finer mesh through Γ. A hybrid's is for the r²SCAN+rVV10 structure, as PBEsol's gap there plus the hybrid's change from it on a coarse mesh. The dielectric-dependent hybrid is PBE0 with its share of exact exchange set to 1 over PBEsol's mean optical permittivity there. In r²SCAN+rVV10 the force on an atom of Zn has a numerical ripple as it crosses the real-space grid. That was measured by sliding the whole crystal rigidly, at one k-point, and taken off the force constants, though some of it remains in the structure and in the values in a field. ", "definitions": "Permittivities are relative and at fixed strain, for one domain with classical ions at 0 K, and have no part from moving walls, hopping defects or carriers. a, b and c are the conventional axes of the ideal rutile structure, as this cell deforms them. Where it shears them, values along a, b and c are along the three perpendicular directions that lie nearest to them. A mean is a third of the trace. A numerical range is for every force constant being 0.1 eV/Å² stiffer or softer, and a permittivity is given as over a value where a direction that carries a dipole is too flat to resolve. The permittivity between two fields is the change in electric displacement over the change in field, each applied to the relaxed cell. An axis's soft mode is the lowest transverse vibration that gives at least a tenth of the ions' permittivity along it, or else the one that gives most. Where several give about a tenth, a slight change in the forces can change which that is. A negative frequency is an imaginary one. A polar distortion is one that allows a polarisation which the ions on their ideal sites wouldn't, and may be only a dopant's off-centring. Shifts are from the nearest ideal sites, less the anions' mean shift. Their polarisation has no part from the electrons, and includes that of the atoms that move around a dopant or vacancy, which isn't ferroelectricity. Space groups hold within 0.012 Å, and coordinations are Hoppe's effective ones. A cell's framework is the bonds of the cations on Ti's sites, up to 1.3 times each one's mean length. The cell counts as its phase while it keeps most of the ideal framework's bonds, gains few others, and keeps roughly its shape, so it may be tilted, distorted, or rebuilt around a dopant.", "known_errors": ["Against measurements, where the first method is judged by marks that were set beforehand. In these checks alone, a cell with any polar distortion counts as having a 1/ε of 0, since none of the measured crystals is ferroelectric.", "1/ε of rutile, anatase, SnO₂ and GeO₂ at room temperature, in r²SCAN+rVV10, PBEsol and the LDA: 7 values are off by a mean 27%, 31% and 21%, or with signs −23%, −31% and −19% (mark 20%). That misses.", "1/ε of rutile, titanates and BaZrO₃ under 50 K, in r²SCAN+rVV10, PBEsol and the LDA: 6 values are off by a mean 32%, 49% and 31%, or with signs −27%, −49% and −2.7% (mark 20%). That misses.", "1/ε between undoped oxides or their axes, in r²SCAN+rVV10, PBEsol and the LDA: 20 changes are off by 23%, 24% and 26% of their mean size (mark 50%); the sign is right in 20, 20 and 20 of 20 (mark 80%). That passes. Scored again afterwards, with each polar cell's own permittivity: 20 changes are off by 24%, 26% and 26% of their mean size; the sign is right in 20, 19 and 20 of 20.", "1/ε with doping or alloying, in rutile, perovskites and MgO, where Al in rutile has only a sign, in r²SCAN+rVV10, PBEsol and the LDA: 7 changes are off by 132%, 122% and 136% of their mean size (mark 50%); the sign is right in 8, 5 and 7 of 10 (mark 80%). That misses. Scored again afterwards, with each polar cell's own permittivity: 7 changes are off by 62%, 72% and 63% of their mean size; the sign is right in 8, 6 and 7 of 10.", "SrTiO₃'s permittivity between ±1 MV/cm at room temperature, from a fit that is probably extrapolated, and which of two directions in rutile a field lowers more, in r²SCAN+rVV10, PBEsol and the LDA: 1 value is off by 39%, 54% and 17%, or with signs 39%, 54% and 17% (mark 30%); the sign is right in 1, 1 and 1 of 1 (mark 100%). That misses.", "Undoped oxides' soft modes at room temperature, in r²SCAN+rVV10, PBEsol and the LDA: 11 values are off by a mean 17%, 27% and 15%, or with signs −14%, −27% and −9% (mark 15%). That misses.", "Undoped oxides' lattice constants at room temperature, in r²SCAN+rVV10, PBEsol and the LDA: 12 values are off by a mean 0.2%, 0.3% and 1.2%, or with signs −0.2%, −0.3% and −1.2% (mark 0.5%). That passes.", "Undoped oxides' optical permittivity, which for the first method is PBEsol's on its structure, in r²SCAN+rVV10, PBEsol and the LDA: 7 values are off by a mean 15%, 16% and 15%, or with signs 15%, 16% and 15% (mark 10%). That misses.", "Undoped oxides' gaps, mostly optical ones, in HSE06, the dielectric-dependent hybrid, r²SCAN+rVV10, PBEsol and the LDA: 18 values are off by a mean 8%, 6%, 29%, 42% and 40%, or with signs −2.6%, 3.0%, −29%, −42% and −40% (mark 10%); 11 changes are off by 38%, 20%, 38%, 48% and 43% of their mean size (mark 50%); the sign is right in 10, 11, 10, 9 and 10 of 11 (mark 80%). That passes.", "Undoped rutile TiO₂ is much too soft here. Its permittivity in r²SCAN+rVV10 is about 270 along a and 440 along c, against a measured 90 and 167 at room temperature, and 115 and 251 at 4 K (Samara and Peercy). So it probably turns polar too readily with strain or dopants. In PBEsol even the stress-free crystal distorts, by its vibration at (½, ½, ¼), which the real one doesn't.", "A ferroelectric cell's permittivity is that of one frozen domain. So a dopant or strain that makes it more polar can lower it here, and yet raise it at room temperature, by bringing the Curie point nearer. No such permittivity has a check against measurements.", "A finer k-mesh moved a soft mode's force constant by up to 0.1 eV/Å² in rutile, anatase and SrTiO₃, which is about 3% of a permittivity of 100, and 30% of one of 1,000. Equivalent axes can differ by as much. Four cases were repeated whole on finer meshes, which moved their gaps by under 1%.", "In the first 63 repeats in Quantum ESPRESSO, with other potentials, PBEsol's 1/ε differed by a median 3%. Soft crystals differed more: KTaO₃'s permittivity was about 330 here and 2,500 there, and BaO's 109 and 75.", "A doped cell is one arrangement, and not an average over them. So the arrangement, and the cell's shape, can decide the sign of a change, and of a trend with the share.", "The learned potential slightly favours polar forms. Of the first 135 cells that were searched again from another seed, two ended lower, by 1 and 4 meV per formula unit. "], "static_permittivity_along_a_b_c": {"r²SCAN+rVV10": [44.2, 43.2, 87.9], "PBEsol": [43.4, 43.0, 96.5], "LDA": [47.1, 47.7, 82.9]}, "mean_static_permittivity": {"r²SCAN+rVV10": 58.5, "PBEsol": 61.0, "LDA": 59.2}, "principal_static_permittivities": {"r²SCAN+rVV10": [42.1, 45.3, 87.9], "PBEsol": [40.8, 45.7, 96.5], "LDA": [46.6, 48.2, 82.9]}, "optical_permittivity_along_a_b_c": {"PBEsol on the r²SCAN+rVV10 structure": [6.3, 6.35, 7.37], "PBEsol": [6.27, 6.31, 7.32], "LDA": [6.51, 6.54, 7.45]}, "along c (the most polarisable axis in PBEsol)": {"static_permittivity's_numerical_range": {"r²SCAN+rVV10": [85.2, 90.9], "PBEsol": [93.1, 100], "LDA": [80.9, 85.2]}, "permittivity_between_fields_of_±1_MV_per_cm": {"r²SCAN+rVV10": 87.6, "PBEsol": 95.6, "LDA": 82.2}, "polarisation_gained_in_each_field_uC_per_cm2": {"r²SCAN+rVV10": [7.66, 7.66], "PBEsol": [8.38, 8.38], "LDA": [7.19, 7.19]}, "energy_stored_in_each_field_J_per_cm3": {"r²SCAN+rVV10": [3.8, 3.8], "PBEsol": [4.15, 4.15], "LDA": [3.56, 3.56]}}, "soft_mode_along_a_b_c_per_cm": {"r²SCAN+rVV10": [214, 223, 112], "PBEsol": [208, 218, 108], "LDA": [210, 210, 118]}, "its_share_of_the_ions'_permittivity": {"r²SCAN+rVV10": [0.53, 0.29, 0.32], "PBEsol": [0.53, 0.26, 0.3], "LDA": [0.42, 0.12, 0.19]}, "the_cell's_lowest_and_highest_optical_vibration_per_cm": {"PBEsol": [71, 3201]}, "gap_eV": {"r²SCAN+rVV10": 2.8, "PBEsol": 2.46, "LDA": 2.38, "HSE06": 4.0, "dielectric-dependent hybrid": 3.8}, "dielectric-dependent_hybrid's_share_of_exact_exchange": 0.15, "space_group": {"r²SCAN+rVV10": "Cm, whose arrangement is itself polar", "PBEsol": "Cm, whose arrangement is itself polar", "LDA": "Cm, whose arrangement is itself polar"}, "a_b_c_A": {"r²SCAN+rVV10": [4.548, 4.725, 2.966], "PBEsol": [4.549, 4.735, 2.958], "LDA": [4.476, 4.694, 2.934]}, "angles_deg": {"r²SCAN+rVV10": [90.0, 90.0, 91.3], "PBEsol": [90.0, 90.0, 91.3], "LDA": [90.0, 90.0, 91.3]}, "volume_per_formula_unit_A3": {"r²SCAN+rVV10": 31.86, "PBEsol": 31.84, "LDA": 30.82}, "mean_polar_shift_of_Ti_along_a_b_c_A": {"r²SCAN+rVV10": [0.084, 0.037, 0.0], "PBEsol": [0.092, 0.04, 0.0], "LDA": [0.07, 0.038, 0.0]}, "polarisation_of_the_ions'_shifts_by_formal_charges_uC_per_cm2": {"r²SCAN+rVV10": 13.6, "PBEsol": 14.5, "LDA": 10.2}, "what_explains_them_in_r²SCAN+rVV10": {"by_element": {"Ti": {"mean_bond_A": 1.943, "shortest_bond_A": 1.839, "coordination": 5.6, "largest_shift_A": 0.21, "mean_PBEsol_born_charge_along_a_b_c_e": [5.46, 5.65, 6.85]}, "Zn": {"mean_bond_A": 2.06, "shortest_bond_A": 1.996, "coordination": 5.9, "largest_shift_A": 0.02, "mean_PBEsol_born_charge_along_a_b_c_e": [2.7, 2.57, 2.81]}, "O": {"largest_shift_A": 0.28, "mean_PBEsol_born_charge_along_a_b_c_e": [-2.66, -2.7, -3.23]}, "H": {"mean_bond_A": 0.98, "shortest_bond_A": 0.98, "coordination": 1.0, "largest_shift_A": 0.26, "mean_PBEsol_born_charge_along_a_b_c_e": [0.8, 0.53, 0.41]}}, "framework's_bonds": {"ideal": 48, "lost": 0, "new": 0}, "valence_edge": {"over_the_mean_potential_at_the_oxygen_cores_eV": 122.47, "elements'_shares": {"O": 0.74, "Zn": 0.19, "Ti": 0.07}}, "conduction_edge": {"over_the_mean_potential_at_the_oxygen_cores_eV": 125.28, "elements'_shares": {"Ti": 0.93, "O": 0.07}}}, "changes": {"from": "rutile TiO₂, stress-free", "1000 over the mean static permittivity": {"r²SCAN+rVV10": 14.0, "PBEsol": 14.3, "LDA": 12.8, "methods_agree_on_the_sign": "yes"}, "the permittivity between fields of ±1 MV/cm along the most polarisable axis": {"r²SCAN+rVV10": -216.4, "PBEsol": -319.4, "LDA": -189.8, "methods_agree_on_the_sign": "yes"}, "the gap, in eV": {"r²SCAN+rVV10": 0.59, "PBEsol": 0.59, "LDA": 0.54, "HSE06": 0.6, "dielectric-dependent hybrid": 0.8, "methods_agree_on_the_sign": "yes"}}, "r²SCAN+rVV10_structure": {"cell_A": [[4.497, 4.673, 0.0], [4.599, -4.775, 0.0], [-4.548, 0.051, -5.933]], "fractional_positions": {"Ti": "0.3959 0.8500 0.7458; 0.1156 0.6413 0.2407; 0.8749 0.4006 0.7593; 0.2606 0.2602 0.4934; 0.6500 0.1041 0.2542; 0.0246 0.0026 0.0000; 0.7671 0.7668 0.5066", "Zn": "0.5006 0.5016 0.0000", "O": "0.3282 0.1555 0.7337; 0.3833 0.5662 0.7328; 0.0480 0.7266 0.4935; 0.4472 0.7652 0.4977; 0.1519 0.3196 0.2479; 0.1094 0.9312 0.2465; 0.1880 0.5167 0.0000; 0.9040 0.0717 0.7521; 0.8629 0.6847 0.7535; 0.5545 0.2330 0.5065; 0.9495 0.2675 0.5023; 0.5946 0.4218 0.2663; 0.3101 0.9827 0.0000; 0.6998 0.0131 0.0000; 0.6505 0.8334 0.2672; 0.8072 0.4849 0.0000", "H": "0.1811 0.1419 0.7407; 0.4405 0.4012 0.2593"}}, "run_times": ["a search with the learned potential PET-MAD, 2 runs (26 atoms): 112 to 208 s each on 16 vCPUs (AMD EPYC, Intel Xeon).", "a search with the learned potential PET-MAD, 2 runs (26 atoms): 153 to 344 s each on 32 vCPUs (AMD EPYC).", "PBEsol relaxation in VASP, 14 runs (26 atoms): 190 to 561 s each on 16 vCPUs (AMD EPYC, Intel Xeon).", "PBEsol forces on displaced atoms in VASP, 16 runs (26 atoms): 589 to 1,138 s each on 16 vCPUs (AMD EPYC, Intel Xeon).", "r²SCAN+rVV10 relaxation in VASP, 2 runs (26 atoms): 981 to 1,413 s each on 16 vCPUs (AMD EPYC).", "PBEsol permittivity and Born charges by perturbation theory in VASP, 3 runs (26 atoms): 834 to 1,357 s each on 16 vCPUs (AMD EPYC, Intel Xeon).", "r²SCAN+rVV10 forces on displaced atoms in VASP, 11 runs (26 atoms): 454 to 1,098 s each on 16 vCPUs (AMD EPYC).", "r²SCAN+rVV10 forces on a crystal that slides across the grid in VASP, 3 runs (26 atoms): 204 to 978 s each on 16 vCPUs (AMD EPYC, Intel Xeon).", "r²SCAN+rVV10 relaxation under constant forces in VASP (26 atoms): 1,519 s on 16 vCPUs (AMD EPYC).", "r²SCAN+rVV10 levels on a fine mesh in VASP (26 atoms): 628 s on 16 vCPUs (AMD EPYC).", "PBEsol relaxation under constant forces in VASP (26 atoms): 319 s on 16 vCPUs (AMD EPYC).", "PBEsol levels on a fine mesh in VASP, 3 runs (26 atoms): 186 to 414 s each on 16 vCPUs (AMD EPYC, Intel Xeon).", "LDA relaxation in VASP, 2 runs (26 atoms): 245 to 371 s each on 16 vCPUs (AMD EPYC).", "LDA forces on displaced atoms in VASP, 6 runs (26 atoms): 135 to 830 s each on 16 vCPUs (AMD EPYC, Intel Xeon).", "LDA permittivity and Born charges by perturbation theory in VASP (26 atoms): 1,898 s on 16 vCPUs (Intel Xeon).", "LDA relaxation under constant forces in VASP (26 atoms): 225 s on 16 vCPUs (AMD EPYC).", "LDA levels on a fine mesh in VASP (26 atoms): 177 s on 16 vCPUs (Intel Xeon).", "HSE06 single point in VASP, 2 runs (26 atoms): 562 to 839 s each on 32 vCPUs (AMD EPYC).", "dielectric-dependent hybrid single point in VASP (26 atoms): 653 s on 32 vCPUs (AMD EPYC)."]}